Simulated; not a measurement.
{"formula": "CuZn2MnS4", "space_group": "I-42m", "property": "plasma frequency and Fermi velocity", "method": {"name": "r²SCAN", "program": "The DFT code and BoltzTraP2 26.3.1", "known_error": "In our tests on 28 metals, its plasma frequencies missed the measured ones by 13% in the median and were mostly too high, most of all in the magnets Fe and FeSn, at 1.7 and 2.6 times the measured."}, "notes": ["BoltzTraP2 interpolated the bands from 153 irreducible k-points. The sums over the Fermi surface are at 300 K, without spin–orbit coupling. The plasma frequency is Drude's, unscreened. All electrons are taken to have one mean free path λ, which isn't calculated. Correlations that make electrons heavier are left out.", "These are the figures of the magnetic order that is given, and can change much with that order.", "The remaining notes are on the crystal's structure and ground state.", "Without a U, r²SCAN can turn an insulating sulfide or selenide with moments into a metal, as r²SCAN did GaV₄S₈ in our tests, though most such metals had no gap in HSE06 either.", "r²SCAN can give a metal moments that are too large, or that the real one lacks, and can choose the wrong order."], "caution": "The crystal's structure or ground state is in some doubt; see the notes after the results.", "structure": {"cell": {"a": 5.304, "c": 10.976}, "sites": [["Cu", "2a", 0, 0, 0], ["Zn", "4d", 0, 0.5, 0.25], ["Mn", "2b", 0, 0, 0.5], ["S", "8i", 0.2446, 0.2446, 0.1245]], "relaxed_in": "r²SCAN", "starting_structure": "a calculated one from the Alexandria database"}, "values": {"plasma_frequency_eV": 2.34, "rms_fermi_velocity_1e5_m_per_s": 3.31, "resistivity_times_mean_free_path_1e-16_ohm_m2": 33.3, "lowest_plasma_frequency_eV": 1.84, "highest_plasma_frequency_eV": 2.55, "resistivity_times_mean_free_path_along_best_axis_1e-16_ohm_m2": 28.2, "resistivity_times_mean_free_path_along_worst_axis_1e-16_ohm_m2": 52.1, "spin_polarisation_of_current_percent": 100}, "ground_state": {"method": "r²SCAN", "program": "dft", "energy_above_hull_meV_per_atom": 37, "magnetic_order": "ferromagnetic"}, "notes_on_the_results": {"notes": ["The plasma frequency is 2.55 eV in the ab plane and 1.84 along c, with a root mean square of 2.34.", "The resistivity times λ is 28.2 × 10⁻¹⁶ Ω m² in the ab plane and 52.1 along c, with a harmonic mean of 33.3.", "The mean plasma frequency is 2.34 eV for the majority spin and 0.00 eV for the minority spin, which add in squares. In these sums the two spins have 0.37 and 0.00 states per eV and atom. With one relaxation time, the current's spin polarisation is 100%, in favour of the majority spin.", "The remaining notes are on the crystal's structure and ground state.", "The Mn ions lie on a symmetry axis and, by a rough count from the net moment, may have their d level partly filled. Uniform strains that split it led to no clearly lower state, but no run started from a Jahn–Teller distortion that alternates from ion to ion. So r²SCAN could have missed a gap that needs such a distortion, or an order of the orbitals or charges."]}, "run_times": {"this_property": ["r²SCAN single point with band energies, 3 runs (8 atoms, 600 k-points, spin-polarised): from 17 s (bands at 50 k-points) to 33 s (bands at 320 k-points) on 16 vCPUs (AMD EPYC), summing to 71 s.", "BoltzTraP2, band interpolation and Boltzmann transport, 2 runs (8 atoms, 3 bands): 3 s (50 irreducible k-points) and 3 s (153 irreducible k-points) on 4 vCPUs (AMD EPYC).", "Together these used 19 vCPU-minutes."]}}